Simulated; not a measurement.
{"formula": "Nb3WMn4", "space_group": "Pmmm", "property": "optical response and colour of a metal", "method": {"name": "r²SCAN", "program": "dft", "known_error": "In our tests on 21 metals, its reflectance near 633 nm missed the measured one by 4 percentage points in the median, but by 19 to 28 in copper, TiN and AuAl₂, and in an earlier test by 38 in VN."}, "notes": ["The spectrum is that of independent particles, without local fields or spin–orbit coupling. The free electrons' damping isn't calculated, but taken as 0.1 eV. The transitions between bands are smeared by 0.1 eV, and their lifetimes, which would smooth peaks and dips, are left out.", "A reflectance is a flat surface's at normal incidence, and the colour is that of its mirror reflection in daylight. They and ε are means over polarisations. The film is free-standing and has that mean ε, and the sunlight is AM1.5G. The sphere is far smaller than the wavelength, and a value for a range is a mean over photon energy.", "The lowest plasmon is taken as the first energy at which ε₁ rises through zero with an ε₂ under 2, or under 5 if that zero is sharp. The strongest peak of energy loss can lie far higher. Over 8 eV ε₁ often grazes zero, so the plasmon can be many eV wide, and another zero could have counted. Its energy hasn't been tested against measurement."], "values": {"unscreened_plasma_energy_of_free_electrons_eV": 4.88, "least_unscreened_plasma_energy_over_polarisations_eV": 4.6, "polarisation_of_plasmon_and_onset": "none, as they are those of the mean ε", "lowest_plasmon_eV": 11.18, "interband_onset_eV": null, "reflectance_percent": {"450 nm": 60, "550 nm": 64, "633 nm": 64, "650 nm": 63}, "permittivity_at_633_nm": {"ε1": 15, "ε2": 48}, "interband_ε2": {"0.5 eV": 17, "0.75 eV": 17, "1 eV": 23, "1.25 eV": 28, "1.5 eV": 36, "2 eV": 48, "3 eV": 29, "5 eV": 19}, "colour_CIELAB": {"L*": 84, "a*": -1, "b*": 3, "C*": 3}, "sunlight_absorbed_by_an_opaque_piece_percent": 40, "daylight_through_a_10_nm_film_percent": 9, "width_of_hyperbolic_range_eV": 0.0, "absorption_of_a_small_sphere_in_water_um2_per_um3": {"400 to 700 nm": 7.2, "700 to 1350 nm": 2.5}, "mean_interband_ε2_from_800_to_2500_nm": 24}, "structure": {"cell": {"a": 3.029, "b": 4.289, "c": 8.584}, "sites": [["Nb", "1a", 0, 0, 0], ["Nb", "2r", 0, 0.5, 0.2516], ["W", "1c", 0, 0, 0.5], ["Mn", "1f", 0.5, 0.5, 0], ["Mn", "1h", 0.5, 0.5, 0.5], ["Mn", "2s", 0.5, 0, 0.2568]], "relaxed_in": "r²SCAN", "starting_structure": "a calculated one from the Alexandria database"}, "ground_state": {"method": "r²SCAN", "program": "dft", "energy_above_hull_meV_per_atom": 127, "magnetic_order": "none"}, "notes_on_the_results": {"notes": ["The free electrons' plasma energy is 4.88 eV (5.0 along a, 5.0 along b and 4.6 along c). The mean ε₁ first rises through zero at 0.73 eV, but with an ε₂ of 23 that is too damped to count as a plasmon. The lowest zero that is sharp, or has little loss, is the plasmon at 11.18 eV.", "Up to 8 eV, the mean ε₂ of the transitions between bands has a local peak of 48 at 2.0 eV. It is already over 1 at 0.3 eV, the lowest energy that is looked at, so no onset is given. A clear window, in which it stays under 1 just above the plasmon, is looked for only where the plasmon lies under 5 eV.", "The absorption of a small sphere of it in water has no strong, clear peak between 0.5 and 5 eV, but rises to 24 μm² per μm³ by 5 eV. The sphere's plasmon needs ε₁ near −3.5 and a small ε₂.", "From 2.38 eV to 2.65 eV, ε₁ is negative for one polarisation and positive for another, and that is the widest of several such stretches. But to count as hyperbolic it has to be larger in size than ε₂ in both, and no such range is 0.05 eV wide. Within that stretch it comes nearest at 2.56 eV, where ε is 0.14 + 33i along a, 0.74 + 33i along b and −0.69 + 33i along c."]}, "run_times": {"this_property": ["r²SCAN single point with independent-particle optics (8 atoms, 512 k-points, 136 bands, k·p interpolation between the k-points): 2.4 min on 4 vCPUs (AMD EPYC)."]}}